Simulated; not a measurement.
{"formula": "Ba3InSe4Br", "space_group": "I4/mcm", "property": "point defect", "of": {"defect": "K on Ba's site", "site": ["Ba", "8h", 0.1506, 0.6506, 0]}, "method": {"name": "r²SCAN+rVV10 supercell at one k-point, searched from several starting structures in PBEsol, corrected for its size, and set against HSE06's band edges", "program": "VASP 6.6.1, with our DFT code for the band edges and the permittivity, and pydefect 0.10.1 for the correction", "known_error": "Twenty-four acceptors' levels were 0.26 eV from measured ones on average, and mostly too deep, and localised holes were up to 0.8 eV too deep; formation energies were 0.5 eV off for Schottky and Frenkel pairs, nearly all in halides, and a like calculation of neutral oxygen vacancies was 0.8 eV off."}, "notes": ["Charges from +3 to −1 were calculated, in a supercell of 54 atoms whose images lie 9.7 Å apart. There, at one mean-value k-point, away from Γ, VASP relaxed 16 defect structures with PBEsol, and then, with r²SCAN+rVV10, the best at each charge that the defect held. A relaxation stops, often at its first step in the second functional, once it is predicted to gain under 4 meV more in the first or 8 meV in the second, and that gain is counted. One that runs out of steps may have up to 50 meV left. The size correction (after Kumagai and Oba) uses a static permittivity of 16 to 20 by axis. Of two sites it is on the one that is lowest at a charge of −1, by 0.09 eV in PBEsol. Its other charges were started only there, and on another site its levels may differ.", "The remaining notes are on the crystal's structure and ground state.", "The gap in r²SCAN+rVV10 is typically 20 to 30% too narrow, by our tests."], "caution": "Some of these results are doubtful; see the notes after them.", "values": {"host_band_gap_eV": 3.15, "stable_charges": [1, 0, -1], "further_charges_may_be_stable": true, "transition_levels": [{"charges": "+1/0", "above_valence_band_eV": 0.51, "below_conduction_band_eV": 2.64}, {"charges": "0/-1", "above_valence_band_eV": 0.66, "below_conduction_band_eV": 2.49, "kind": "hole localised at the defect"}], "formation_energy_with_fermi_level_at_valence_band_top_eV": {"+1": 0.08, "0": 0.59, "-1": 1.24}, "formation_energy_with_fermi_level_in_mid_gap_eV": -0.33, "growth_for_these_energies": {"favours_the_defect": "most", "chemical_potentials_from_elements_at_0_K_eV": {"K": -2.42, "Ba": -4.65}, "in_equilibrium_with": ["solid BaSe from the Materials Project", "solid Ba₂In₂Se₅ from the Materials Project", "solid BaSe₃ from the Materials Project", "solid KBr from the Materials Project"]}, "unpaired_electrons": {"+1": 0, "0": 1, "-1": 0}, "capture_of_a_carrier": {"charge_before": 0, "captures": "electron", "zero_phonon_line_eV": 2.49, "relaxation_energy_eV": 0.95, "mean_phonon_energy_meV": 16, "huang_rhys_factor": 57.3, "classical_barrier_to_nonradiative_capture_eV": 0.63, "emission_peak_if_radiative_eV": 1.55, "emission_width_at_300_K_eV": 0.53}}, "structure": {"cell": {"a": 8.663, "c": 14.992}, "sites": [["Ba", "4a", 0, 0, 0.25], ["Ba", "8h", 0.1506, 0.6506, 0], ["In", "4b", 0, 0.5, 0.25], ["Se", "16l", 0.1614, 0.6614, 0.3578], ["Br", "4c", 0, 0, 0]], "relaxed_in": "r²SCAN+rVV10", "starting_structure": "a calculated one from the Open Quantum Materials Database"}, "ground_state": {"method": "r²SCAN+rVV10", "program": "our DFT code", "energy_above_hull_meV_per_atom": 0, "magnetic_order": "none"}, "notes_on_the_results": {"notes": ["Aligned by the mean electrostatic potential, HSE06's valence-band top lies 0.31 eV below r²SCAN+rVV10's, and its conduction-band bottom 0.20 eV above r²SCAN+rVV10's, whose gap is 2.64 eV with the supercell's settings. Unless it is said below, a deep level stays put while those edges move, so its depth changes by that edge's shift.", "At the level (0/−1) the hole is localised on a pair of Se that were 3.82 Å apart. Its energy is taken from the orbital that it empties, in the distorted cell with that orbital filled, since r²SCAN would spread it out, and moves with the valence-band top from r²SCAN to HSE06.", "At a charge of −1, it has 6 Se at 3.14 to 3.55 Å, 2 Br at 3.32 Å and 1 Ba at 3.56 Å, where Ba had 6 Se at 3.14 to 3.44 Å, 2 Br at 3.30 Å and 1 Ba at 3.69 Å. At a charge of +1, it has 5 Se at 3.07 to 3.54 Å, 2 Br at 3.24 to 3.31 Å and 1 Ba at 3.68 Å, where Ba had 6 Se at 3.14 to 3.44 Å, 2 Br at 3.30 Å and 1 Ba at 3.69 Å (of which 1 Se is now 4.16 Å away), and 2 Se atoms have moved 0.7 to 0.8 Å off their sites, and two Se have formed a bond of 2.38 Å. At a charge of 0 the defect has the localised hole. It is shared by two Se, which close from 3.82 to 3.08 Å and hold 44% and 36% of its orbital.", "At a charge of 0 the defect can capture an electron from the conduction-band bottom, which frees 2.49 eV. The atoms then move, by 6.5 amu^½ Å in mass-weighted distance, and give 0.95 eV to phonons, so the emission peaks at 1.55 eV. Of that relaxation, 0.19 eV is the correction for the cell's size, mostly for the ions' polarisation beyond it. The motion and its forces are only those within the cell. By the forces that set off that motion, the phonons' mean energy is 16 meV, and so the Huang–Rhys factor is 57. That makes the band 0.29 eV wide at half its height in the cold, and 0.53 eV at 300 K. The two states' parabolas cross 0.63 eV up, which is the classical barrier to capture without light. Any error in HSE06's gap passes into these energies. Stiff modes rule the phonons' mean energy, so the Huang–Rhys factor is a lower bound. In our tests in GaN, this method's emission peaks were 0.15 to 0.9 eV too low.", "These further numbers aren't settled. A state at a charge of +3 isn't counted, since this method can't put a further, loosely held hole on the same footing as the trapped first one. If it is counted, then by r²SCAN+rVV10's own states, at +3, +2, +1, 0 and −1, without the trapped one, (+3/+1) lies 0.40 eV above the valence-band top.", "By this method a hole also traps itself in the perfect crystal, by 0.37 eV, so no more than the rest of its depth binds it to the defect.", "Br₂ is taken as no richer than at 1000 K and 1 bar, and all else is at 0 K. With the Fermi level less than 1.91 eV below the conduction-band bottom its energy is below zero, so it would form until it had pushed the Fermi level back.", "By this method, the last hole at a charge of +1 is bound hardly more deeply, if at all, than one that traps itself in the perfect crystal, which gains 0.37 eV with its self-interaction avoided. So it may belong or pass to the host, and that charge may not be stable. The charge 0 is stable by only 0.08 eV, which is within this method's error, so it may not be stable at all. This K has no valence electron left to give once the defect's charge is −1, so at +1 the further holes are on the host's atoms. Only the nearest neighbours are listed, so longer bonds may be left out. HSE06 often makes so wide a gap too narrow, by a few tenths of an eV or, in the widest, by over 2 eV, so levels may lie further from one edge or both than is given, and one just inside the true gap may be missed. The edges' error also passes into the formation energies of charged states, and of those with a shallow or localised carrier."]}, "run_times": {"this_property": ["Our DFT code, r²SCAN single point, 2 runs (18 atoms): 13 s (16 k-points) and 21 s (75 k-points) on 4 vCPUs (AMD EPYC).", "Our DFT code, r²SCAN single point with band energies (18 atoms, 16 k-points, bands at 37 k-points): 15 s on 16 vCPUs (AMD EPYC).", "Our DFT code, r²SCAN single point with band energies, 2 runs (18 atoms, 16 k-points): 19 s (bands at 6 k-points) and 26 s (bands at 13 k-points) on 4 vCPUs (AMD EPYC).", "Our DFT code, HSE06 single point with band energies (18 atoms, 16 k-points, bands at 2 k-points): 2.0 min on 16 vCPUs (Intel Xeon).", "Our DFT code, r²SCAN single point with band energies (18 atoms, 32 k-points, bands at 4 k-points): 9 s on 4 vCPUs (AMD EPYC).", "Our DFT code, r²SCAN DFPT Γ-point phonons, permittivity and Born charges with their ground state (18 atoms, 32 k-points, further k-points of its own for the field's response): 92 s on 16 vCPUs (Intel Xeon).", "pydefect, finite-size charge corrections, 25 runs: 2 to 4 s each on 4 vCPUs, summing to 64 s.", "Its runs, timed or not, include those on the perfect crystal, and any on an element, but not those behind its hull of competing phases."]}}